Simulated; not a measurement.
{"formula": "Ba2MnS3", "space_group": "Pnma", "property": "altermagnetism and spin splitting", "method": {"name": "r²SCAN+rVV10", "program": "dft", "known_error": "Its classing of a given order agreed with a second analysis for all 137 antiferromagnets in our tests, so it is as sure as the calculated order and structure."}, "notes": ["The remaining notes are on the crystal's structure and ground state.", "Without a U, the gap in r²SCAN+rVV10 of a compound with moments on an open d shell can be several times too narrow.", "r²SCAN+rVV10 can choose the wrong magnetic order, or give one to a crystal that really has none."], "structure": {"cell": {"a": 8.795, "b": 4.296, "c": 17.054}, "sites": [["Ba", "4c", 0.0817, 0.25, 0.2131], ["Ba", "4c", 0.2414, 0.25, 0.9556], ["Mn", "4c", 0.1267, 0.25, 0.6326], ["S", "4c", -0.0054, 0.25, 0.399], ["S", "4c", 0.1805, 0.25, 0.7708], ["S", "4c", 0.3718, 0.25, 0.5722]], "relaxed_in": "r²SCAN+rVV10", "starting_structure": "a measured one from the Crystallography Open Database"}, "values": {"is_altermagnet": false, "largest_spin_moment_within_a_sphere_μB": 4.09, "best_other_order_less_best_altermagnet_meV_per_magnetic_atom": -45}, "measured": ["Measured: ordered moment 3.38 μB (orthorhombic Pnma, single crystal, for Mn, 4 K, single-crystal neutron diffraction)."], "ground_state": {"method": "r²SCAN+rVV10", "program": "dft", "energy_above_hull_meV_per_atom": 0, "magnetic_order": "antiferromagnetic"}, "notes_on_the_results": {"notes": ["In the calculated order, spins are opposed in all of the Mn–Mn pairs at 4.30 Å and in half at 5.48 Å. The real crystal's pattern can be another.", "It isn't an altermagnet, since a translation takes one spin's atoms to the other's, which makes the two spins' bands the same at every k-point. Of the orders that were searched, the best altermagnet lies 45 meV per Mn higher. That compares the best order of each sort on the structure and k-points of the search's rougher runs, and so leaves out what each gains by relaxing."]}}